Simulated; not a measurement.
{"formula": "Sr2ZnS3", "space_group": "Pnma", "property": "phonon spectrum", "method": {"name": "harmonic phonons by finite displacements in r²SCAN", "program": "The DFT code for the forces and phonopy 4.13 for the interpolation, with our own scripts for the force constants and sums", "known_error": "In our tests of r²SCAN on insulators without moments, the highest optical frequency at Γ, without any longitudinal shift, was typically 1.3% from the measured one (91 crystals) and the entropy at 298 K 1.2% (62), with nine in ten within about 6 and 4%, but one soft polar mode was 30% too low."}, "notes": ["The force constants are from frozen waves at 10 distinct wavevectors, on a superlattice that is at least 16 Å across.", "The LO–TO splitting is from Born charges and ε∞ found by perturbation theory with r²SCAN.", "The optical frequencies at Γ are without the shift of the longitudinal modes.", "The sums over the modes are given whether or not the crystal survives to each temperature, and leave out anharmonicity and thermal expansion.", "An instability between the calculated wavevectors could be missed, as could a weak one to a uniform strain.", "The Debye temperature is that of a Debye spectrum with the same mean frequency, and can lie far from the usual one, which rests on the sound waves.", "The dispersion's lines are in the reciprocal axes of the conventional cell, and run from Γ up to the wave that doubles the primitive cell. A point with * is interpolated, which is least sure for the lowest branches, and can make a real mode imaginary. At ζ = 0 the longitudinal modes have their shift for that direction.", "Wavevectors q are in the reciprocal axes of the conventional cell.", "The remaining notes are on the crystal's structure and ground state.", "The gap in r²SCAN is typically 20 to 30% too narrow, by our tests."], "structure": {"cell": {"a": 8.481, "b": 4.072, "c": 16.438}, "sites": [["Sr", "4c", 0.0804, 0.25, 0.2149], ["Sr", "4c", 0.2424, 0.25, 0.9579], ["Zn", "4c", 0.128, 0.25, 0.6338], ["S", "4c", 0.0061, 0.25, 0.4006], ["S", "4c", 0.1812, 0.25, 0.7737], ["S", "4c", 0.3737, 0.25, 0.5719]], "relaxed_in": "r²SCAN", "starting_structure": "a calculated one from the Materials Project"}, "values": {"has_imaginary_modes": false, "highest_frequency_cm-1": 331, "optical_frequencies_at_gamma_cm-1": [49, 51, 53, 60, 77, 80, 81, 81, 81, 85, 85, 88, 92, 95, 96, 98, 100, 103, 106, 108, 109, 109, 115, 117, 118, 126, 127, 130, 131, 131, 141, 142, 155, 167, 167, 172, 178, 178, 180, 182, 184, 189, 191, 193, 194, 202, 206, 208, 222, 226, 241, 241, 245, 248, 250, 250, 250, 253, 254, 258, 268, 277, 282, 291, 309, 312, 316, 321, 330], "highest_longitudinal_frequency_at_gamma_cm-1": 331, "frequencies_at_zone_boundary_cm-1": {"q = (0, 0, 1/2)": [27, 27, 29, 29, 47, 47, 71, 71, 72, 72, 81, 81, 86, 86, 89, 89, 97, 97, 100, 100, 107, 107, 110, 110, 116, 116, 121, 121, 121, 121, 132, 132, 137, 137, 156, 156, 162, 162, 178, 178, 180, 180, 181, 181, 190, 190, 194, 194, 207, 207, 223, 223, 241, 241, 243, 243, 247, 247, 250, 250, 262, 262, 264, 264, 280, 280, 305, 305, 320, 320, 330, 330], "q = (1/2, 0, 1/2)": [50, 50, 54, 54, 55, 55, 67, 67, 80, 80, 82, 82, 84, 84, 89, 89, 91, 91, 103, 103, 106, 106, 106, 106, 108, 108, 114, 114, 129, 129, 131, 131, 138, 138, 145, 145, 165, 165, 178, 178, 179, 179, 180, 180, 191, 191, 194, 194, 202, 202, 212, 212, 241, 241, 246, 246, 250, 250, 254, 254, 259, 259, 262, 262, 291, 291, 304, 304, 322, 322, 326, 326], "q = (1/2, 0, 0)": [54, 54, 54, 54, 54, 54, 68, 68, 73, 73, 81, 81, 83, 83, 89, 89, 90, 90, 104, 104, 106, 106, 108, 108, 112, 112, 118, 118, 122, 122, 132, 132, 135, 135, 145, 145, 166, 166, 178, 178, 179, 179, 180, 180, 191, 191, 194, 194, 202, 202, 213, 213, 241, 241, 246, 246, 250, 250, 253, 253, 256, 256, 266, 266, 294, 294, 300, 300, 322, 322, 326, 326], "q = (0, 1/2, 1/2)": [76, 76, 80, 80, 83, 83, 90, 90, 91, 91, 94, 94, 98, 98, 102, 102, 103, 103, 111, 111, 117, 117, 120, 120, 133, 133, 135, 135, 142, 142, 148, 148, 157, 157, 158, 158, 163, 163, 168, 168, 192, 192, 201, 201, 206, 206, 218, 218, 220, 220, 223, 223, 223, 223, 229, 229, 248, 248, 251, 251, 269, 269, 270, 270, 287, 287, 291, 291, 307, 307, 308, 308], "q = (1/2, 1/2, 0)": [77, 77, 77, 77, 86, 86, 86, 86, 95, 95, 95, 95, 99, 99, 99, 99, 111, 111, 111, 111, 115, 115, 115, 115, 132, 132, 132, 132, 150, 150, 150, 150, 158, 158, 158, 158, 164, 164, 164, 164, 198, 198, 198, 198, 217, 217, 217, 217, 221, 221, 221, 221, 223, 223, 223, 223, 250, 250, 250, 250, 273, 273, 273, 273, 279, 279, 279, 279, 311, 311, 311, 311], "q = (1/2, 1/2, 1/2)": [77, 77, 77, 77, 87, 87, 87, 87, 93, 93, 93, 93, 101, 101, 101, 101, 110, 110, 110, 110, 115, 115, 115, 115, 132, 132, 132, 132, 150, 150, 150, 150, 159, 159, 159, 159, 163, 163, 163, 163, 198, 198, 198, 198, 216, 216, 216, 216, 221, 221, 221, 221, 223, 223, 223, 223, 250, 250, 250, 250, 273, 273, 273, 273, 279, 279, 279, 279, 311, 311, 311, 311], "q = (0, 1/2, 0)": [78, 78, 78, 78, 83, 83, 90, 90, 93, 93, 93, 93, 95, 95, 102, 102, 104, 104, 110, 110, 118, 118, 120, 120, 132, 132, 134, 134, 145, 145, 147, 147, 155, 155, 161, 161, 164, 164, 166, 166, 192, 192, 201, 201, 206, 206, 218, 218, 220, 220, 222, 222, 224, 224, 230, 230, 247, 247, 252, 252, 269, 269, 270, 270, 287, 287, 291, 291, 307, 307, 308, 308]}, "dispersion_cm-1": {"(ζ, 0, 0)": {"ζ = 0": [0, 0, 0, 49, 51, 53, 60, 77, 80, 81, 81, 81, 85, 85, 88, 92, 95, 96, 99, 100, 103, 107, 108, 109, 109, 115, 117, 118, 126, 130, 131, 131, 141, 142, 143, 155, 167, 171, 172, 178, 178, 180, 182, 184, 189, 191, 193, 194, 202, 208, 222, 226, 232, 241, 241, 248, 250, 250, 250, 250, 253, 254, 268, 273, 282, 291, 298, 309, 316, 321, 324, 330], "ζ = 1/4*": [29, 29, 43, 51, 54, 56, 60, 72, 75, 76, 79, 82, 84, 86, 90, 92, 96, 99, 100, 105, 106, 106, 108, 108, 109, 112, 113, 117, 125, 127, 128, 135, 139, 140, 147, 147, 166, 167, 174, 178, 179, 180, 182, 183, 190, 191, 193, 194, 203, 205, 215, 219, 240, 241, 241, 247, 250, 250, 251, 253, 254, 255, 266, 268, 289, 294, 299, 304, 319, 321, 325, 329], "ζ = 1/2": [54, 54, 54, 54, 54, 54, 68, 68, 73, 73, 81, 81, 83, 83, 89, 89, 90, 90, 104, 104, 106, 106, 108, 108, 112, 112, 118, 118, 122, 122, 132, 132, 135, 135, 145, 145, 166, 166, 178, 178, 179, 179, 180, 180, 191, 191, 194, 194, 202, 202, 213, 213, 241, 241, 246, 246, 250, 250, 253, 253, 256, 256, 266, 266, 294, 294, 300, 300, 322, 322, 326, 326]}, "(0, ζ, 0)": {"ζ = 0": [0, 0, 0, 49, 51, 53, 60, 77, 80, 81, 81, 81, 85, 85, 88, 91, 95, 96, 98, 100, 103, 107, 108, 109, 109, 115, 117, 118, 126, 127, 130, 131, 131, 141, 142, 155, 167, 167, 172, 178, 178, 181, 182, 184, 189, 193, 194, 202, 206, 208, 222, 226, 226, 241, 245, 248, 250, 250, 250, 253, 254, 258, 268, 277, 282, 291, 308, 309, 312, 316, 321, 330], "ζ = 1/4*": [54, 60, 65, 67, 70, 80, 83, 85, 88, 88, 90, 93, 93, 97, 98, 102, 102, 106, 107, 109, 109, 116, 116, 118, 120, 124, 126, 128, 128, 133, 134, 136, 136, 140, 147, 148, 154, 158, 167, 170, 194, 194, 198, 199, 202, 203, 206, 206, 208, 211, 222, 222, 225, 236, 237, 239, 243, 247, 253, 258, 265, 267, 272, 277, 282, 288, 301, 307, 307, 309, 315, 318], "ζ = 1/2": [78, 78, 78, 78, 83, 83, 90, 90, 93, 93, 93, 93, 95, 95, 102, 102, 104, 104, 110, 110, 118, 118, 120, 120, 132, 132, 134, 134, 145, 145, 147, 147, 155, 155, 161, 161, 164, 164, 166, 166, 192, 192, 201, 201, 206, 206, 218, 218, 220, 220, 222, 222, 224, 224, 230, 230, 247, 247, 252, 252, 269, 269, 270, 270, 287, 287, 291, 291, 307, 307, 308, 308]}, "(0, 0, ζ)": {"ζ = 0": [0, 0, 0, 49, 51, 53, 60, 77, 80, 81, 81, 81, 85, 85, 88, 91, 95, 96, 98, 100, 103, 107, 108, 109, 109, 117, 118, 119, 126, 127, 131, 131, 133, 142, 152, 155, 167, 167, 172, 178, 178, 180, 182, 184, 189, 191, 193, 194, 206, 208, 222, 226, 238, 241, 241, 245, 248, 250, 250, 253, 253, 258, 268, 269, 277, 282, 299, 312, 316, 321, 330, 331], "ζ = 1/4*": [14, 15, 24, 40, 42, 62, 65, 67, 77, 79, 81, 81, 83, 88, 88, 90, 94, 97, 99, 102, 106, 108, 108, 109, 109, 117, 119, 119, 124, 125, 131, 132, 134, 140, 153, 156, 163, 165, 176, 178, 178, 180, 182, 183, 189, 191, 193, 194, 206, 208, 222, 225, 240, 241, 241, 245, 247, 250, 250, 250, 258, 260, 267, 268, 278, 281, 301, 309, 318, 321, 330, 330], "ζ = 1/2": [27, 27, 29, 29, 47, 47, 71, 71, 72, 72, 81, 81, 86, 86, 89, 89, 97, 97, 100, 100, 107, 107, 110, 110, 116, 116, 121, 121, 121, 121, 132, 132, 137, 137, 156, 156, 162, 162, 178, 178, 180, 180, 181, 181, 190, 190, 194, 194, 207, 207, 223, 223, 241, 241, 243, 243, 247, 247, 250, 250, 262, 262, 264, 264, 280, 280, 305, 305, 320, 320, 330, 330]}}, "density_of_states": {"bin_width_cm-1": 20, "percent_of_modes": [0, 1, 2, 7, 13, 12, 10, 7, 5, 7, 8, 6, 8, 5, 4, 5, 1]}, "mean_frequency_cm-1": 171, "mean_frequency_by_element_cm-1": {"Sr": 113, "Zn": 147, "S": 218}, "debye_temperature_of_the_mean_frequency_K": 328, "widest_gap_cm-1": 0, "zero_point_energy_meV_per_atom": 31.8, "vibrational_free_energy_meV_per_atom": {"50 K": 31, "100 K": 28, "200 K": 9, "298 K": -21, "600 K": -154, "1000 K": -390}, "vibrational_entropy_J_per_K_mol_atoms": {"50 K": 3.3, "100 K": 11.2, "200 K": 24.3, "298 K": 33.3, "600 K": 50.1, "1000 K": 62.8}, "isochoric_heat_capacity_J_per_K_mol_atoms": {"50 K": 7.2, "100 K": 15.5, "200 K": 21.7, "298 K": 23.4, "600 K": 24.5, "1000 K": 24.8}, "isochoric_specific_heat_at_298_K_J_per_g_K": 0.416, "mean_on_site_force_constant_N_per_m": {"Sr": 75, "Zn": 102, "S": 98}, "rms_displacement_along_one_axis_at_298_K_Å": {"Sr": 0.1, "Zn": 0.099, "S": 0.095}, "rms_displacement_along_one_axis_at_0_K_Å": {"Sr": 0.044, "Zn": 0.046, "S": 0.053}, "rms_displacement_by_axis_at_298_K_Å": {"Sr": {"a": 0.105, "b": 0.091, "c": 0.103}, "Zn": {"a": 0.097, "b": 0.1, "c": 0.099}, "S": {"a": 0.095, "b": 0.094, "c": 0.096}}}, "ground_state": {"method": "r²SCAN", "program": "dft", "energy_above_hull_meV_per_atom": 36, "magnetic_order": "none"}, "notes_on_the_results": {"notes": ["The zone's boundary is listed only where a wave doubles the cell. The softest mode there has 53% of its kinetic energy on Sr, 28% on S and 19% on Zn, and moves the atoms mostly along b.", "The spectrum has no gap wider than 6 cm⁻¹."]}, "run_times": {"this_property": ["r²SCAN single point (24 atoms, 48 k-points): 43 s on 4 vCPUs (AMD EPYC).", "r²SCAN single point, 97 runs: from 18 s (24 atoms, 48 k-points) to 2.4 min (48 atoms, 24 k-points) on 16 vCPUs (AMD EPYC), summing to 61 min.", "r²SCAN single point, 36 runs (96 atoms, 12 k-points): 62 s to 3.7 min each on 16 vCPUs, summing to 50 min.", "r²SCAN DFPT permittivity and Born charges with their ground state (24 atoms, 30 k-points, further k-points of its own for the field's response): 67 s on 16 vCPUs (AMD EPYC).", "phonopy, phonon spectrum and thermal properties from given force constants (24 atoms): 3 s on 4 vCPUs (AMD EPYC).", "phonopy, phonon density of states from given force constants (24 atoms): 2 s on 4 vCPUs (AMD EPYC).", "phonopy, phonon dispersion from given force constants (24 atoms): 2 s on 4 vCPUs (AMD EPYC).", "Together these used 30 vCPU-hours."]}}